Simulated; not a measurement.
{"material": "ZnO with Ge on 4.17% of the cation sites and compensating vacancies on 4.17% of the cation sites, stress-free", "wanted": "its permittivity, stiffness and piezoelectric constants", "series": ["ZnO with 2 X on cation sites and 2 cation vacancies, in a cell of 48 formula units, stress-free: the element X changes", "ZnO with n Ge on cation sites and n cation vacancies, in a cell of 48 formula units, stress-free: the number n changes"], "method": "Plane-wave PAW DFT in our DFT code, at 0 K, in a neutral periodic cell of 48 formula units, Zn44Ge2O48, with a smooth cutoff centred at 570 eV (510 in HSE06). Structures were searched with the learned potential PET-MAD, and relaxed on the forces of r²SCAN+rVV10. The cations are in one fixed quasi-random arrangement. Vacancies and guest anions are on the lowest sites that a search of the stress-free phase found. The cell's a and c are relaxed, and it keeps its hexagonal shape. Values in r²SCAN, PBEsol, LDA and HSE06 are each relaxed again in that functional, on its own lattice. Gaps are between the last filled and the first empty level on four k-points that include Γ, after a search for lower electronic states. Optical permittivities and Born charges are by perturbation theory, on k-points that our DFT code refines. The ions' harmonic response, the stiffness and the Berry phases are by finite differences on a shifted 2×2×2 k-mesh, and in HSE06 on those four points.", "definitions": "Permittivities are relative and at fixed strain, stiffnesses are at fixed field, and piezoelectric constants are the proper ones. All are those of one domain, with no part from moving walls, hopping defects or a change of phase. Axis 3 is c, from a cation to the anion that it bonds along c, and the tensors are averaged about it. d33f = e33/C33 and e31f = e31 − e33·C13/C33 are a clamped film's, kt² = e33²/(e33² + ε₀·ε33·C33), and the sound speed is the longitudinal one at open circuit. The effective polar frequency is that at which one vibration with all the Born charges' strength would give the ions' part of the permittivity. The shifts are means along axis 3, for a field or a strain along it, and linearity is tested only there. Coordinations are Hoppe's effective ones.", "known_errors": ["Mean errors of r²SCAN+rVV10 against measurements at room temperature, with marks that were set beforehand: undoped wurtzites' stiffness, 5% on 15 values (mark 10%); undoped wurtzites' piezoelectric constants, 17% on 6 values (mark 20%); undoped wurtzites' static permittivity, 8% on 5 values (mark 15%); d33 in wurtzite alloys other than AlScN, 57% on 4 values (mark 30%), which misses; their gain in d33, 37% on 6 changes with doping (mark 50%); wurtzites' optical permittivity, 12% on 11 values (mark 10%) and 37% on 5 changes with doping (mark 50%), which misses.", "For ZnO and its alloys alone, the sizes were off by these amounts: static permittivity +12 to +18% (2 values); constants e +9 to +43% (3 values); constants d +71 to +122% (2 values); stiffness −19 to +14% (5 values); optical permittivity +13 to +20% (7 values).", "Most alloys' measured values are films' or resonators', and laboratories differ by up to about half, so that error may not all be the method's. Strained films, GaN's piezoelectric constants and hosts other than AlN, GaN and ZnO weren't checked against measurements.", "Against denser k-meshes, in three alloys, the semilocal permittivities, stiffnesses and e33 moved by 0.2% at most, and the shears' e by under 2%.", "In 8 polar cells VASP, along our DFT code's patterns of shifts, differed on average by 12.6% in the ions' part of ε33, 1.2% in e33 and 0.3% in C33.", "In 12 nitride alloys, the standard deviation between two or three quasi-random arrangements was 0 to 8% in e33, 1 to 12% in d33f and 0 to 5% in ε33."], "doubts": ["Some of these results are doubtful; see the notes after them."], "phases": {"wurtzite": {"static_permittivity_33": {"r²SCAN+rVV10": 10.29, "r²SCAN": 10.44, "PBEsol": 11.62, "LDA": 10.9, "HSE06": 9.96}, "static_permittivity_11": {"r²SCAN+rVV10": 8.86, "r²SCAN": 8.93, "PBEsol": 10.07, "LDA": 9.48, "HSE06": 8.29}, "optical_permittivity_33": {"r²SCAN+rVV10": 4.32, "r²SCAN": 4.27, "PBEsol": 5.13, "LDA": 4.96, "HSE06": 3.68}, "optical_permittivity_11": {"r²SCAN+rVV10": 4.26, "r²SCAN": 4.21, "PBEsol": 5.07, "LDA": 4.9, "HSE06": 3.63}, "e33_C_per_m2": {"r²SCAN+rVV10": 1.32, "r²SCAN": 1.24, "PBEsol": 1.21, "LDA": 1.29, "HSE06": 1.12}, "e31_C_per_m2": {"r²SCAN+rVV10": -0.67, "r²SCAN": -0.64, "PBEsol": -0.64, "LDA": -0.69, "HSE06": -0.57}, "e15_C_per_m2": {"r²SCAN+rVV10": -0.5, "r²SCAN": -0.46, "PBEsol": -0.46, "LDA": -0.49, "HSE06": -0.4}, "d33_pm_per_V": {"r²SCAN+rVV10": 13.9, "r²SCAN": 12.5, "PBEsol": 12.7, "LDA": 12.8, "HSE06": 10.6}, "d31_pm_per_V": {"r²SCAN+rVV10": -6.9, "r²SCAN": -6.3, "PBEsol": -6.4, "LDA": -6.5, "HSE06": -5.2}, "d15_pm_per_V": {"r²SCAN+rVV10": -14.6, "r²SCAN": -13.0, "PBEsol": -13.5, "LDA": -14.0, "HSE06": -10.0}, "d33f_pm_per_V": {"r²SCAN+rVV10": 6.86, "r²SCAN": 6.43, "PBEsol": 6.48, "LDA": 6.33, "HSE06": 5.86}, "e31f_C_per_m2": {"r²SCAN+rVV10": -1.34, "r²SCAN": -1.24, "PBEsol": -1.23, "LDA": -1.33, "HSE06": -1.08}, "thickness_coupling_kt2_percent": {"r²SCAN+rVV10": 9.0, "r²SCAN": 7.9, "PBEsol": 7.1, "LDA": 7.8, "HSE06": 7.0}, "C33_GPa": {"r²SCAN+rVV10": 192, "r²SCAN": 192, "PBEsol": 187, "LDA": 205, "HSE06": 192}, "C11_GPa": {"r²SCAN+rVV10": 182, "r²SCAN": 182, "PBEsol": 175, "LDA": 190, "HSE06": 186}, "C12_GPa": {"r²SCAN+rVV10": 111, "r²SCAN": 107, "PBEsol": 103, "LDA": 114, "HSE06": 102}, "C13_GPa": {"r²SCAN+rVV10": 98, "r²SCAN": 94, "PBEsol": 90, "LDA": 101, "HSE06": 88}, "C44_GPa": {"r²SCAN+rVV10": 34, "r²SCAN": 36, "PBEsol": 34, "LDA": 35, "HSE06": 40}, "sound_speed_along_c_km_per_s": {"r²SCAN+rVV10": 6.13, "r²SCAN": 6.13, "PBEsol": 6.02, "LDA": 6.19, "HSE06": 6.13}, "gap_eV": {"r²SCAN+rVV10": 1.06, "r²SCAN": 1.08, "PBEsol": 0.56, "LDA": 0.65, "HSE06": 2.29}, "lattice_constants_A": {"r²SCAN+rVV10": [3.225, 5.186], "r²SCAN": [3.236, 5.205], "PBEsol": [3.23, 5.206], "LDA": [3.188, 5.144], "HSE06": [3.252, 5.218]}, "what_explains_them_in_r²SCAN+rVV10": {"c_over_a": 1.608, "mean_u": 0.3813, "least_and_most_buckling_of_a_column_A": [0.47, 0.74], "volume_per_cation_site_A3": 23.35, "density_g_per_cm3": 5.614, "by_element": {"Zn": {"coordination": 3.9, "bond_A": 1.963, "bader_charge_e": 1.29, "born_charge_11_33_e": [2.08, 2.13], "shift_against_O_pm_per_MV_per_cm": 0.4, "shift_against_O_pm_per_percent_of_strain": 1.37}, "Ge": {"coordination": 3.9, "bond_A": 1.771, "bader_charge_e": 2.42, "born_charge_11_33_e": [3.18, 3.31], "shift_against_O_pm_per_MV_per_cm": 0.25, "shift_against_O_pm_per_percent_of_strain": 1.09}, "O": {"coordination": 3.7, "bond_A": 1.948, "bader_charge_e": -1.29, "born_charge_11_33_e": [-2.04, -2.09]}}, "largest_shear_stress_that_the_held_shape_leaves_GPa": 0.3, "vacancies'_and_guest_anions'_sites": [{"what": "cation vacancy", "bonded_sites": ["O", "O", "O", "O"], "nearest_dopant_A": 3.2, "nearest_vacancy_A": 3.2}, {"what": "cation vacancy", "bonded_sites": ["O", "O", "O", "O"], "nearest_dopant_A": 3.2, "nearest_vacancy_A": 3.2}], "effective_polar_frequency_11_33_per_cm": [388, 349], "ions'_part_of_the_permittivity_33": {"linear": 5.96, "between fields of ±1 MV/cm": 5.97}, "with_the_ions_clamped": {"e33_C_per_m2": -0.64, "C33_GPa": 309}, "ions'_part_of_e33_C_per_m2": {"linear": 1.96, "between strains of ±0.5%": 1.96}}}}, "changes": {"from": "ZnO, stress-free", "the wurtzite phase's static permittivity along c": {"r²SCAN+rVV10": 0.77, "r²SCAN": 0.79, "PBEsol": 0.76, "LDA": 0.79, "HSE06": 0.92, "methods_agree_on_the_sign": "yes"}, "the wurtzite phase's e33, in C/m²": {"r²SCAN+rVV10": -0.01, "r²SCAN": -0.02, "PBEsol": -0.04, "LDA": -0.03, "HSE06": -0.04, "methods_agree_on_the_sign": "too close to tell"}, "the wurtzite phase's d33 with its plane clamped, in pm/V": {"r²SCAN+rVV10": 0.91, "r²SCAN": 0.72, "PBEsol": 0.73, "LDA": 0.82, "HSE06": 0.56, "methods_agree_on_the_sign": "yes"}, "the wurtzite phase's thickness coupling kt², in %": {"r²SCAN+rVV10": 0.4, "r²SCAN": 0.1, "PBEsol": 0.2, "LDA": 0.3, "HSE06": -0.1, "methods_agree_on_the_sign": "too close to tell"}, "the wurtzite phase's C33, in GPa": {"r²SCAN+rVV10": -31, "r²SCAN": -29, "PBEsol": -30, "LDA": -34, "HSE06": -27, "methods_agree_on_the_sign": "yes"}}, "r²SCAN+rVV10_structure_of_the_wurtzite_phase": {"cell_A": [[9.674, 0.0, 0.0], [0.0, 11.171, 0.0], [0.0, 0.0, 10.373]], "fractional_positions": {"Zn": "0.0003 0.9982 0.0038; 0.1676 0.2486 0.0043; 0.9991 0.1643 0.2476; 0.1694 0.4197 0.2523; 0.9942 0.0010 0.5017; 0.1595 0.2510 0.5024; 0.9978 0.1657 0.7545; 0.1654 0.4160 0.7519; 0.0013 0.4996 0.0012; 0.1688 0.7516 0.9999; 0.0063 0.6669 0.2543; 0.1731 0.9176 0.2469; 0.0023 0.5032 0.5008; 0.1741 0.7467 0.5033; 0.9990 0.6670 0.7512; 0.1629 0.9159 0.7528; 0.3390 0.9980 0.0076; 0.5003 0.2487 0.0009; 0.3360 0.1653 0.2454; 0.4955 0.4190 0.2504; 0.5032 0.2497 0.5007; 0.3320 0.1706 0.7531; 0.4995 0.4170 0.7508; 0.3328 0.5015 0.0001; 0.5015 0.7529 0.9888; 0.3400 0.6732 0.2549; 0.3345 0.5043 0.5017; 0.3343 0.6666 0.7467; 0.5038 0.9128 0.7388; 0.6620 0.9988 0.0030; 0.8316 0.2480 0.0019; 0.6644 0.1622 0.2492; 0.8398 0.4150 0.2545; 0.6610 0.9966 0.4927; 0.8326 0.2500 0.5005; 0.6666 0.1660 0.7496; 0.8338 0.4165 0.7503; 0.6675 0.4994 0.9947; 0.8336 0.7507 0.9934; 0.8259 0.9198 0.2499; 0.6639 0.4995 0.4998; 0.8290 0.7499 0.5014; 0.6623 0.6669 0.7457; 0.8301 0.9167 0.7497", "Ge": "0.3368 0.9993 0.4988; 0.6664 0.6654 0.2476", "O": "0.9995 0.9949 0.1945; 0.1663 0.2523 0.1947; 0.9984 0.1649 0.4388; 0.1665 0.4141 0.4422; 0.9988 0.9999 0.6900; 0.1640 0.2486 0.6912; 0.0002 0.1655 0.9440; 0.1666 0.4150 0.9418; 0.0006 0.5026 0.1916; 0.1672 0.7515 0.1905; 0.9998 0.6716 0.4421; 0.1799 0.9268 0.4484; 0.0000 0.5006 0.6910; 0.1644 0.7515 0.6916; 0.0009 0.6669 0.9423; 0.1683 0.9185 0.9393; 0.3249 0.0064 0.1895; 0.5007 0.2544 0.1920; 0.3291 0.1545 0.4479; 0.4987 0.4143 0.4394; 0.3269 0.0041 0.6739; 0.4984 0.2496 0.6893; 0.3334 0.1661 0.9396; 0.5007 0.4163 0.9417; 0.3336 0.5026 0.1891; 0.5176 0.7263 0.1812; 0.3221 0.6604 0.4349; 0.4848 0.9294 0.4562; 0.3318 0.4973 0.6920; 0.4983 0.7481 0.7055; 0.3322 0.6668 0.9411; 0.4988 0.9192 0.9315; 0.6757 0.0050 0.1847; 0.8329 0.2528 0.1916; 0.6669 0.1674 0.4399; 0.8348 0.4176 0.4427; 0.6680 0.0020 0.6858; 0.8339 0.2501 0.6906; 0.6659 0.1674 0.9383; 0.8343 0.4158 0.9415; 0.6715 0.5108 0.1935; 0.8201 0.7405 0.1921; 0.6816 0.6573 0.4152; 0.8326 0.9150 0.4396; 0.6669 0.4985 0.6880; 0.8322 0.7491 0.6891; 0.6704 0.6645 0.9393; 0.8340 0.9164 0.9395"}}, "notes_on_the_results": {"doubts": ["In PBEsol the wurtzite phase's gap is under 0.6 eV, where a functional's error in the gap can weigh heavily on the responses."]}, "run_times": ["one phase's search with PET-MAD, and its r²SCAN+rVV10 relaxations in our DFT code, 2 runs (94 atoms): 320 to 4,108 s each on 8 vCPUs (AMD EPYC, Intel Xeon).", "r²SCAN+rVV10 relaxations and responses to fields and strains, for 1 phase, in our DFT code (94 atoms): 9,624 s on 16 vCPUs (AMD EPYC).", "the phases relaxed again in r²SCAN, in our DFT code, with steps from PET-MAD (94 atoms): 94 s on 8 vCPUs (Intel Xeon).", "r²SCAN relaxations and responses to fields and strains, for 1 phase, in our DFT code (94 atoms): 3,241 s on 16 vCPUs (AMD EPYC).", "the phases relaxed again in PBEsol, in our DFT code, with steps from PET-MAD (94 atoms): 65 s on 8 vCPUs (Intel Xeon).", "PBEsol relaxations and responses to fields and strains, for 1 phase, in our DFT code (94 atoms): 68 s on one H100.", "the phases relaxed again in LDA, in our DFT code, with steps from PET-MAD (94 atoms): 101 s on 8 vCPUs (Intel Xeon).", "LDA relaxations and responses to fields and strains, for 1 phase, in our DFT code (94 atoms): 4,238 s on 16 vCPUs (AMD EPYC).", "HSE06 relaxations and responses to fields and strains, for 1 phase, in our DFT code (94 atoms): 12,427 s on 16 vCPUs (Intel Xeon)."]}